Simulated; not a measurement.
{"formula": "Co2SeS", "space_group": "P2", "property": "one free layer's structure and bands, and the energy to peel it off the crystal", "method": {"name": "r²SCAN+rVV10", "program": "dft", "known_error": "Layers with moments or a Hubbard U are all but untested against measurement, and in our tests of r²SCAN+rVV10 on others its exfoliation energies lay within the wide scatter of measurements for three crystals and 35% under the one measurement for a fourth, and of gapless layers only graphene has been compared, whose work function it put 0.3 eV too low."}, "notes": ["The layer is polar, so its work functions are for its lower face and then its upper one, by the heights in its structure.", "The layer's values leave out spin–orbit coupling.", "The free layer keeps the order of spins that it has within the crystal, and no other was tried.", "r²SCAN can give a metal moments that the real one lacks, so the layer's may be false, and so may the bands that it has with them.", "The shortest contact between the crystal's layers is Se–S.", "The layer was relaxed with about 14 Å of vacuum between its images, keeping its symmetry, and wasn't tested for distortions or unstable vibrations. Its cell is converged to about 0.3% by its stress, with any steps made between relaxations in fixed cells.", "The space group and the ground state are the bulk crystal's, as are the sizes of the errors in the later notes, though their warnings about the method hold for the layer too.", "The remaining notes are on the crystal's structure and ground state.", "Without a U, r²SCAN+rVV10 can turn an insulating sulfide or selenide with moments into a metal, as r²SCAN did GaV₄S₈ in our tests, though most such metals had no gap in HSE06 either.", "r²SCAN+rVV10 can give a metal moments that are too large, or that the real one lacks, and can choose the wrong order.", "r²SCAN puts the magnetic metals Cr, Fe and Co too low in energy beside many of their compounds, so this crystal's energy above the hull may be too high."], "values": {"exfoliation_energy_meV_per_Å2": 26.3, "exfoliation_energy_meV_per_atom": 89, "layer_band_gap_eV": 0.0, "layer_work_function_eV": [4.9, 5.27], "layer_step_in_vacuum_level_eV": 0.37, "layer_magnetic_order": "antiferromagnetic", "layer_thickness_between_outermost_nuclei_Å": 2.73, "layer_strain_when_freed_percent": {"least": -0.6, "greatest": 1.6}, "layer_spacing_in_the_crystal_Å": 5.17, "shortest_contact_between_layers_Å": 3.59}, "structure": {"free_layer": {"layer_group_in_its_standard_setting": "p112", "cell": {"a": 5.187, "b": 5.286, "gamma": 93.74}, "columns": ["element", "x", "y", "height_Å", "moment_within_its_sphere_μB"], "atoms": [["Co", 0.0, 0.5, -0.02, -1.85], ["Co", 0.5, 0.0, -0.02, 1.85], ["Co", 0.0, 0.0, 0.244, 1.81], ["Co", 0.5, 0.5, 0.244, -1.81], ["Se", 0.25, 0.25, -1.366, 0.0], ["Se", 0.75, 0.75, -1.366, 0.0], ["S", 0.25, 0.75, 1.366, 0.0], ["S", 0.75, 0.25, 1.366, 0.0]], "relaxed_in": "r²SCAN+rVV10"}, "bulk_crystal": {"cell": {"a": 3.591, "b": 5.172, "c": 3.772, "beta": 90.3}, "sites": [["Co", "1a", 0, 0, 0], ["Co", "1d", 0.5, 0.0337, 0.5], ["Se", "1b", 0, 0.7337, 0.5], ["S", "1c", 0.5, 0.2551, 0]], "relaxed_in": "r²SCAN+rVV10", "starting_structure": "a calculated one from the Alexandria database"}}, "ground_state": {"method": "r²SCAN+rVV10", "program": "dft", "energy_above_hull_meV_per_atom": 126, "magnetic_order": "antiferromagnetic"}, "notes_on_the_results": {"notes": ["The layer's bands touch or nearly do, so in this method any gap is under 0.05 eV.", "The cell given is the layer's magnetic one, with 2 times the area of its chemical cell.", "The remaining notes are on the crystal's structure and ground state.", "The crystal's structure is within 0.1 Å of space group Pmm2.", "The crystal's relaxation began in space group Amm2 with 4 atoms in the primitive cell, and didn't keep that symmetry."]}, "run_times": {"this_property": ["r²SCAN+rVV10 single point, 5 runs (8 atoms, spin-polarised): from 20 s (121 k-points, cell with vacuum) to 94 s (1,573 k-points) on 16 vCPUs (AMD EPYC), summing to 5.0 min.", "r²SCAN+rVV10 relaxation in a fixed cell, 6 runs (8 atoms, 121 k-points, spin-polarised, cell with vacuum): from 30 s (3 steps) to 45 s (4 steps) on 16 vCPUs, summing to 3.9 min.", "r²SCAN+rVV10 single point with band energies, 2 runs (8 atoms, 121 k-points, spin-polarised, cell with vacuum): 31 s (bands at 33 k-points) and 55 s (bands at 190 k-points) on 16 vCPUs (AMD EPYC).", "Together these used 2.7 vCPU-hours."]}}